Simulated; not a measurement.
{"formula": "Ba2Sr3Ag4", "space_group": "P2_1/c", "property": "electric field gradients and quadrupole couplings", "method": {"name": "r²SCAN", "program": "dft", "known_error": "In our tests on 74 crystals, 83 quadrupole couplings of various elements lay typically 10% from the measured ones, and within 25% four times in five, though small ones can be far off."}, "notes": ["The gradients are for atoms at rest. Vzz is the tensor's principal value of largest size. A coupling is the size of eQVzz/h, for the isotope's tabulated quadrupole moment Q (Stone, IAEA, INDC(NDS)-0833, 2021). A site's number counts its element's sites in the structure's order."], "caution": "Some of these results are doubtful; see the notes after them.", "values": {"sites": {"Ba": {"Vzz_1e21_V_per_m2": 3.41, "asymmetry": 0.83, "Vzz_axis": "towards a neighbouring Ag", "isotope": "137Ba", "quadrupole_coupling_size_MHz": 19.5, "highest_NQR_line_MHz": 10.8}, "Sr1": {"Vzz_1e21_V_per_m2": 0.54, "asymmetry": 0.74, "isotope": "87Sr", "quadrupole_coupling_size_MHz": 4.01, "highest_NQR_line_MHz": 0.638}, "Sr2": {"Vzz_1e21_V_per_m2": 1.37, "asymmetry": 0.84, "isotope": "87Sr", "quadrupole_coupling_size_MHz": 10.1, "highest_NQR_line_MHz": 1.59}, "Ag1": {"Vzz_1e21_V_per_m2": -4.12, "asymmetry": 0.99}, "Ag2": {"Vzz_1e21_V_per_m2": -4.24, "asymmetry": 0.91}}}, "structure": {"cell": {"a": 8.76, "b": 8.764, "c": 8.733, "beta": 107.37}, "sites": [["Ba", "4e", 0.3004, 0.1768, 0.4163], ["Sr", "2a", 0, 0, 0], ["Sr", "4e", 0.2569, 0.6732, 0.2482], ["Ag", "4e", 0.001, 0.1169, 0.6171], ["Ag", "4e", 0.4158, 0.532, 0.6162]], "relaxed_in": "r²SCAN", "starting_structure": "a calculated one from the Alexandria database"}, "ground_state": {"method": "r²SCAN", "program": "dft", "energy_above_hull_meV_per_atom": 4, "magnetic_order": "none"}, "notes_on_the_results": {"notes": ["At Sr1, Sr2, Ag1 and Ag2, a coarser mesh of k-points may change the gradient by up to a quarter, or by 0.04 × 10²¹ V/m² where it is small.", "Where the asymmetry is near 1, Vzz's sign and axis say little."]}, "run_times": {"this_property": ["r²SCAN single point with electric field gradients, 2 runs (18 atoms): 23 s (144 k-points) and 42 s (288 k-points) on 16 vCPUs (AMD EPYC)."]}}